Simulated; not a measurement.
{"formula": "CaSn2P2", "space_group": "P6_3/mmc", "property": "band gap", "method": {"name": "HSE06, without phonons or spin–orbit coupling, but for the values that name the coupling", "program": "dft"}, "notes": ["HSE06's band edges were sought on its k-mesh, at points where the ground state's bands lie at or near their edges, and where its own levels pointed to a narrower gap. So a place that symmetry doesn't fix is usually taken from those bands, and is only rough.", "The change that spin–orbit coupling makes to the gap is from HSE06 made self-consistent with it.", "Coordinates of k are in the reciprocal axes of the conventional cell."], "values": {"band_gap_eV": 0.79, "gap_type": "indirect", "valence_top_at": "Γ", "conduction_bottom_at": "near k = (0.38, 0, 0)", "least_direct_gap_eV": 1.62, "least_direct_gap_at": "Γ", "band_gap_with_spin_orbit_eV": 0.79, "least_direct_gap_with_spin_orbit_eV": 1.6}, "structure": {"cell": {"a": 3.918, "c": 21.569}, "sites": [["Ca", "2a", 0, 0, 0], ["Sn", "4f", "1/3", "2/3", 0.1502], ["P", "4f", "1/3", "2/3", 0.5846]], "relaxed_in": "r²SCAN+rVV10", "starting_structure": "a calculated one, made by putting other elements into a structure from the Materials Project or the Crystallography Open Database and relaxing it with the learned potential PET-OMat"}, "ground_state": {"method": "r²SCAN+rVV10", "program": "dft", "energy_above_hull_meV_per_atom": 58, "band_gap_eV": 0.56, "band_gap_with_spin_orbit_eV": 0.56, "magnetic_order": "none"}, "notes_on_the_results": {"notes": ["The remaining notes are on the crystal's structure and ground state.", "The crystal lies 58 meV per atom above another structure of this formula, one from Alexandria in space group R-3m."], "on_the_method": {"known_error": "In our tests on 27 semiconductors to which it gave under 1 eV, HSE06 missed the measured gap by 0.2 eV on average."}}, "run_times": {"this_property": ["HSE06 single point with band energies, 2 runs (10 atoms): 12 s (25 k-points, bands at 1 k-point) and 29 s (98 k-points, bands at 6 k-points) on 16 vCPUs (AMD EPYC).", "HSE06+SOC single point with band energies (10 atoms, 25 k-points, bands at 1 k-point): 74 s on 16 vCPUs (AMD EPYC).", "Together these used 31 vCPU-minutes."]}}